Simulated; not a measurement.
{"layers_of": "acac", "formula": "C5H7O2", "series": "Only the coverage changes.", "abbreviations": {"acac": "acetylacetonate, C5H7O2"}, "face": "Ni(111)", "about": "Part of a network of reactions for the thermal atomic layer deposition of Ni on itself. The slab was cut from the crystal at rev-vdW-DF2's lattice (a = 3.497 Å), and is 6.1 Å thick, with its lowest 50% of atoms held. It's a magnet in rev-vdW-DF2, with up to 0.7 μB on an atom, and the learned potentials that proposed its structures take no spin. In rev-vdW-DF2's tests of this slab with Cl, CO and an adatom, a finer k-mesh than the energies' moved an energy of adsorption by up to 0.01 eV (0.8%), a wider cell (where the site was the same) by 0.007 eV (0.4%), and more held layers by 0.01 eV (0.6%), where the percentages are of those energies' mean size. r²SCAN+rVV10 makes the clean slab a stronger magnet than rev-vdW-DF2 does (0.81 μB an atom against 0.65), and can stand apart on it: counted from CH₄ and H₂, it puts a C atom 0.48 eV higher, against at most 0.13 on the pure metals without spin.", "method": "Plane-wave PAW DFT in our DFT code. rev-vdW-DF2 made the structures and vibrations, from starts that learned potentials proposed, and r²SCAN+rVV10, optB88-vdW and RPBE are single points on those structures. optB88-vdW is close kin to rev-vdW-DF2, so their agreement shows little. RPBE has no dispersion, so it binds large fragments too weakly, to the slab and to each other. A star marks what is adsorbed. Energies are electronic, with no zero-point energy unless they say so. PET-MAD ran with D3 dispersion. The slab is Ni100, with its lowest 50 atoms held, in a cell of 1.32 nm² by 27.5 Å, with a dipole correction. Its k-mesh is 2×2 shifted for structures and 2×2 shifted for energies, which are extrapolated from a Gaussian smearing of 0.2 eV. Each energy had a search for lower electronic states. rev-vdW-DF2's also tested for a magnet, and the other methods have spin only where it found one. Each layer is the lowest that was found with every copy whole and touching the slab, and with no atom of the slab over about 1.8 Å from its site. It has to repeat with the cell, so an order that doesn't fit is missed. Copies may not come within bonding distance, of about 1.25 single bonds, except by metal, Si or B atoms, or as bare P. Nothing here tests a layer against breaking up, or against a compound of the film. The cell holds only a few copies, and some counts can't pack evenly in it. So where the binding jumps, and by how much, depends on the cell as well as on the ligand. ", "known_errors": ["Against 9 binding energies of H, O and small molecules on Ru, Rh and Ir, derived from measurements, the mean absolute error was 0.33 eV (29% of the mean size) in rev-vdW-DF2, 0.49 (43%) in r²SCAN+rVV10, 0.33 (29%) in optB88-vdW and 0.29 (25%) in RPBE. In rev-vdW-DF2, all of them were too strong. RPBE's error is mostly that of NH₃ and two alkanes, which it binds too weakly or not at all. In rev-vdW-DF2, 7 differences between them of over 0.2 eV (0.61 on average) were 25% off, and 100% had the right sign. So rev-vdW-DF2 missed our pass mark (0.2 eV and 25%, with differences under 50% off and 85% right in sign). Trends between faces are barely tested. No measured case had a halogen, a precursor or a large ligand, or was on Mo or a compound.", "Against the 7 densest layers seen in vacuum on Ru and Rh, the mean absolute error was 0.10 of a layer (17% of the mean size) in rev-vdW-DF2, 0.14 (23%) in r²SCAN+rVV10, 0.10 (17%) in optB88-vdW and 0.08 (14%) in RPBE. Ours end where one more molecule binds by under 30 kT, partly at assumed temperatures, and Cl's and Br's were 56% and 31% too dense in rev-vdW-DF2, though slow sticking may limit the measured ones. Against 2 measured falls of binding with coverage on Ru, the mean absolute error was 0.18 eV (41% of the mean size) in rev-vdW-DF2, 0.15 (34%) in r²SCAN+rVV10, 0.18 (40%) in optB88-vdW and 0.07 (16%) in RPBE. So rev-vdW-DF2 met our pass mark (20% in the layers, and 0.2 eV and 50% in the falls). No measured case was of a large ligand, or on Mo or a compound.", "For 42 random fragments and faces, a search twice as long from another seed differed by 0.010 eV a copy on average over 216 counts (4% of their mean change with coverage), and 0.24 at worst, where no atom of the slab had moved by over 0.8 Å. Where one had, it was 0.037 eV a copy on average over 69 counts (11% of their mean change with coverage), and 0.23 at worst.", "In 54 random cases with no spin in the narrower cells, VASP's r²SCAN+rVV10 gave the changes in a copy's mean energy with coverage within 0.011 eV of this program's on average (2.4% of their mean size), and 0.05 eV at worst."], "search": "At each count the learned potential PET-MAD began 80 to 112 relaxations, of ordered and random arrangements and of changes to the lowest. Another learned potential also ranked the lowest, with short anneals. DFT relaxed up to 5 of each count, and a lower one may exist.", "reaction": "5 CH4(g) + 2 H2O(g) → acac* + 8.5 H2(g)", "how_to_read": "A further copy's energy is the mean for those added since the row before. Structures have z from the clean slab's highest atom, and leave out H. Distances between copies leave out H.", "clean_face_in_rev-vdW-DF2": {"sides_Å": [[12.36, 0.0], [-6.18, 10.71]], "repeats_of_its_smallest_cell": 25, "work_function_eV": 5.34, "highest_atoms_Å": "Ni 1.24 0.71 -2.00; Ni 0.00 2.85 -2.00; Ni -1.23 5.00 -2.00; Ni -2.47 7.14 -2.00; Ni -3.71 9.28 -2.00; Ni 3.71 0.71 -2.00; Ni 2.47 2.85 -2.00; Ni 1.24 5.00 -2.00; Ni 0.00 7.14 -2.00; Ni -1.24 9.28 -2.00; Ni 6.18 0.71 -2.00; Ni 4.95 2.85 -2.00; Ni 3.71 5.00 -2.00; Ni 2.47 7.14 -2.00; Ni 1.24 9.28 -2.00; Ni 8.66 0.71 -2.00; Ni 7.42 2.85 -2.00; Ni 6.18 5.00 -2.00; Ni 4.95 7.14 -2.00; Ni 3.71 9.28 -2.00; Ni 11.13 0.71 -2.00; Ni 9.89 2.85 -2.00; Ni 8.66 5.00 -2.00; Ni 7.42 7.14 -2.00; Ni 6.18 9.28 -2.00; Ni 0.00 0.00 0.00; Ni -1.24 2.14 0.00; Ni -2.48 4.28 0.00; Ni -3.71 6.43 0.00; Ni -4.95 8.57 0.00; Ni 2.47 0.00 0.00; Ni 1.23 2.14 0.00; Ni 0.00 4.28 0.00; Ni -1.24 6.43 0.00; Ni -2.47 8.57 0.00; Ni 4.94 0.00 0.00; Ni 3.71 2.14 0.00; Ni 2.47 4.28 0.00; Ni 1.23 6.43 0.00; Ni 0.00 8.57 0.00; Ni 7.42 0.00 0.00; Ni 6.18 2.14 0.00; Ni 4.94 4.28 0.00; Ni 3.71 6.43 0.00; Ni 2.47 8.57 0.00; Ni 9.89 0.00 0.00; Ni 8.65 2.14 0.00; Ni 7.42 4.28 0.00; Ni 6.18 6.43 0.00; Ni 4.94 8.57 0.00"}, "layers": [{"copies": 1, "per_nm²": 0.8, "each_further_copy_eV": {"rev-vdW-DF2": 4.17, "r²SCAN+rVV10": 4.29, "optB88-vdW": 4.07, "RPBE": 6.89, "range": "2.82 eV, 58% of their mean size (0.22 eV without RPBE)", "signs": "agree"}, "in_rev-vdW-DF2": {"copies_by_their_bonds": {"C to 1 Ni (×2); C to 2 Ni; O to 2 Ni (×2)": 1}, "bonds_to_the_slab_Å": {"C–Ni": "2.00 to 2.22", "O–Ni": "1.95 to 2.07"}, "mean_bader_charge_e": -0.91, "work_function_eV": 4.61, "moment_of_the_cell_μB": {"clean": 64.57, "with_it": 63.48}, "largest_move_of_a_slab_atom_Å": 0.22, "structure_Å": "C 5.58 9.47 2.91; C 5.50 8.30 1.96; O 6.69 7.73 1.66; C 4.28 7.51 1.92; C 4.22 6.05 1.96; C 3.25 5.39 2.91; O 5.31 5.33 1.65"}}, {"copies": 2, "per_nm²": 1.5, "each_further_copy_eV": {"rev-vdW-DF2": 4.27, "r²SCAN+rVV10": 4.4, "optB88-vdW": 4.13, "RPBE": 7.05, "range": "2.92 eV, 59% of their mean size (0.27 eV without RPBE)", "signs": "agree"}, "mean_of_all_copies_eV": {"rev-vdW-DF2": 4.22, "r²SCAN+rVV10": 4.34, "optB88-vdW": 4.1, "RPBE": 6.97}, "in_rev-vdW-DF2": {"copies_by_their_bonds": {"C to 1 Ni (×2); C to 2 Ni; O to 2 Ni (×2)": 2}, "bonds_to_the_slab_Å": {"C–Ni": "1.99 to 2.24", "O–Ni": "1.96 to 2.11"}, "to_the_nearest_other_copy_Å": "3.15", "mean_bader_charge_e": -0.95, "work_function_eV": 4.12, "moment_of_the_cell_μB": {"clean": 64.57, "with_it": 62.4}, "largest_move_of_a_slab_atom_Å": 0.23, "structure_Å": "C 5.57 9.48 2.90; C 5.52 8.30 1.96; O 6.71 7.74 1.67; C 4.31 7.49 1.92; C 4.28 6.03 1.97; C 3.36 5.35 2.95; O 5.38 5.32 1.65; C -2.97 3.26 2.89; C -1.98 3.91 1.96; O -0.87 3.18 1.68; C -1.92 5.37 1.91; C -0.70 6.18 1.95; C -0.65 7.35 2.90; O 0.49 5.61 1.67"}}, {"copies": 3, "per_nm²": 2.3, "each_further_copy_eV": {"rev-vdW-DF2": 4.54, "r²SCAN+rVV10": 4.82, "optB88-vdW": 4.29, "RPBE": 7.31, "range": "3.02 eV, 58% of their mean size (0.53 eV without RPBE)", "signs": "agree"}, "mean_of_all_copies_eV": {"rev-vdW-DF2": 4.33, "r²SCAN+rVV10": 4.5, "optB88-vdW": 4.16, "RPBE": 7.08}, "in_rev-vdW-DF2": {"copies_by_their_bonds": {"C to 1 Ni (×2); C to 2 Ni; O to 2 Ni (×2)": 1, "C to 1 Ni (×2); O to 1 Ni; O to 2 Ni": 1, "C to 1 Ni (×2); C to 2 Ni; O to 1 Ni; O to 2 Ni": 1}, "bonds_to_the_slab_Å": {"C–Ni": "1.98 to 2.33", "O–Ni": "1.93 to 2.08"}, "to_the_nearest_other_copy_Å": "3.22 to 3.52", "mean_bader_charge_e": -0.91, "work_function_eV": 3.9, "moment_of_the_cell_μB": {"clean": 64.57, "with_it": 61.62}, "largest_move_of_a_slab_atom_Å": 0.21, "structure_Å": "C 6.67 5.19 2.92; C 6.77 4.02 1.97; O 5.59 3.45 1.66; C 8.00 3.23 1.94; C 8.05 1.77 1.96; C 9.00 1.10 2.93; O 6.96 1.04 1.64; C -2.93 10.78 2.87; C -3.96 11.30 1.89; O -3.81 12.64 1.59; C -5.39 10.92 2.05; C -5.76 9.58 2.42; C -6.92 9.33 3.34; O -5.09 8.54 2.06; C -2.14 6.68 2.96; C -1.10 7.11 1.96; O -1.16 8.41 1.61; C 0.18 6.40 1.94; C 1.52 6.98 2.04; C 2.54 6.20 2.85; O 1.77 8.27 1.89"}}, {"copies": 4, "per_nm²": 3.0, "each_further_copy_eV": {"rev-vdW-DF2": 5.31, "r²SCAN+rVV10": 5.45, "optB88-vdW": 4.81, "RPBE": 7.67, "range": "2.86 eV, 49% of their mean size (0.64 eV without RPBE)", "signs": "agree"}, "mean_of_all_copies_eV": {"rev-vdW-DF2": 4.58, "r²SCAN+rVV10": 4.74, "optB88-vdW": 4.32, "RPBE": 7.23}, "in_rev-vdW-DF2": {"copies_by_their_bonds": {"O to 3 Ni (×2)": 1, "C to 1 Ni (×2); C to 3 Ni; O to 1 Ni (×2)": 1, "C to 1 Ni (×2); O to 1 Ni; O to 2 Ni": 1, "O to 1 Ni (×2)": 1}, "bonds_to_the_slab_Å": {"C–Ni": "1.98 to 2.30", "O–Ni": "1.94 to 2.19"}, "to_the_nearest_other_copy_Å": "2.92 to 3.22", "mean_bader_charge_e": -0.82, "work_function_eV": 3.58, "moment_of_the_cell_μB": {"clean": 64.57, "with_it": 62.55}, "largest_move_of_a_slab_atom_Å": 0.14, "structure_Å": "C 1.67 2.46 3.66; C 1.22 3.62 2.81; O 1.37 3.49 1.52; C 0.67 4.76 3.40; C 0.06 5.82 2.73; C -0.63 6.94 3.43; O 0.01 5.85 1.42; C 7.85 -0.73 2.89; C 6.93 0.05 1.98; O 5.69 -0.40 1.89; C 7.26 1.45 1.69; C 6.35 2.59 1.97; C 5.17 2.44 2.90; O 6.86 3.81 1.90; C 7.82 9.25 2.84; C 7.80 8.09 1.87; O 9.04 7.57 1.59; C 6.77 7.03 2.00; C 5.40 7.30 2.31; C 4.61 6.33 3.14; O 4.84 8.44 2.05; C 11.01 0.47 4.04; C 10.72 1.67 3.16; O 11.31 1.68 2.02; C 9.89 2.67 3.68; C 9.59 3.96 3.19; C 8.88 4.89 4.15; O 9.89 4.44 2.05"}}, {"copies": 5, "per_nm²": 3.8, "each_further_copy_eV": {"rev-vdW-DF2": 6.04, "r²SCAN+rVV10": 6.38, "optB88-vdW": 5.77, "RPBE": 8.58, "range": "2.81 eV, 42% of their mean size (0.61 eV without RPBE)", "signs": "agree"}, "mean_of_all_copies_eV": {"rev-vdW-DF2": 4.87, "r²SCAN+rVV10": 5.07, "optB88-vdW": 4.61, "RPBE": 7.5}, "in_rev-vdW-DF2": {"copies_by_their_bonds": {"C to 1 Ni; C to 2 Ni; O to 1 Ni; O to 2 Ni": 1, "O to 1 Ni": 1, "C to 1 Ni; H to 1 Ni; O to 1 Ni (×2)": 1, "C to 1 Ni (×2); C to 2 Ni; O to 2 Ni (×2)": 1, "O to 2 Ni (×2)": 1}, "bonds_to_the_slab_Å": {"C–Ni": "1.98 to 2.31", "H–Ni": "1.66", "O–Ni": "1.95 to 2.18"}, "to_the_nearest_other_copy_Å": "2.57 to 2.87", "mean_bader_charge_e": -0.71, "work_function_eV": 3.55, "moment_of_the_cell_μB": {"clean": 64.57, "with_it": 62.98}, "largest_move_of_a_slab_atom_Å": 0.23, "structure_Å": "C 7.61 3.11 2.94; C 6.76 3.85 1.95; O 5.64 3.22 1.56; C 6.76 5.30 1.85; C 7.75 6.05 2.65; C 7.64 6.12 4.14; O 8.68 6.64 2.08; C 3.38 8.50 2.89; C 3.73 7.08 3.20; O 3.91 6.28 2.20; C 3.84 6.72 4.54; C 4.30 5.47 5.09; C 4.03 5.23 6.57; O 4.91 4.59 4.44; C 0.20 10.20 4.20; C 0.38 9.85 2.75; O 1.07 10.68 2.07; C -0.10 8.65 2.14; C -0.84 7.58 2.72; C -1.32 7.54 4.15; O -1.12 6.55 2.02; C -1.70 1.28 2.95; C -0.74 1.85 1.94; O 0.30 1.04 1.62; C -0.54 3.30 1.94; C 0.76 3.94 2.03; C 1.04 4.96 3.10; O 1.86 3.30 1.60; C 3.97 1.99 3.67; C 3.40 0.86 2.88; O 3.68 0.82 1.60; C 2.54 -0.05 3.50; C 1.75 -1.01 2.84; C 0.56 -1.59 3.53; O 1.97 -1.34 1.62"}}, {"copies": 6, "per_nm²": 4.5, "each_further_copy_eV": {"rev-vdW-DF2": 6.51, "r²SCAN+rVV10": 6.64, "optB88-vdW": 6.03, "RPBE": 9.47, "range": "3.44 eV, 48% of their mean size (0.61 eV without RPBE)", "signs": "agree"}, "mean_of_all_copies_eV": {"rev-vdW-DF2": 5.14, "r²SCAN+rVV10": 5.33, "optB88-vdW": 4.85, "RPBE": 7.83}, "in_rev-vdW-DF2": {"copies_by_their_bonds": {"O to 1 Ni": 2, "O to 1 Ni; O to 3 Ni": 2, "C to 1 Ni (×2); O to 1 Ni (×2)": 1, "C to 1 Ni; C to 2 Ni; O to 1 Ni; O to 2 Ni": 1}, "bonds_to_the_slab_Å": {"C–Ni": "2.00 to 2.19", "O–Ni": "1.91 to 2.15"}, "to_the_nearest_other_copy_Å": "2.41 to 2.82", "mean_bader_charge_e": -0.63, "work_function_eV": 3.83, "moment_of_the_cell_μB": {"clean": 64.57, "with_it": 64.01}, "largest_move_of_a_slab_atom_Å": 0.44, "structure_Å": "C 2.92 6.76 6.60; C 2.98 6.87 5.07; O 2.17 7.65 4.51; C 3.94 6.06 4.40; C 4.17 5.95 3.02; C 5.16 4.92 2.62; O 3.61 6.68 2.11; C 10.67 1.66 4.44; C 10.01 0.88 3.33; O 10.54 0.99 2.16; C 8.90 0.09 3.64; C 8.15 -0.64 2.74; C 6.84 -1.22 3.12; O 8.50 -0.76 1.47; C -0.40 5.86 2.78; C -0.74 4.59 2.03; O -2.02 4.30 1.90; C 0.22 3.50 1.95; C 1.48 3.79 2.63; C 1.63 3.53 4.09; O 2.39 4.39 2.02; C 8.00 2.98 2.74; C 6.72 2.33 3.10; O 5.96 1.93 2.13; C 6.37 2.28 4.46; C 5.09 2.01 5.01; C 4.90 2.25 6.50; O 4.09 1.64 4.35; C 5.15 8.91 3.37; C 6.19 8.03 2.79; O 6.19 7.93 1.47; C 7.10 7.38 3.59; C 8.09 6.46 3.19; C 8.85 5.77 4.31; O 8.34 6.14 1.99; C -4.72 10.97 2.94; C -3.66 11.33 1.95; O -3.64 12.61 1.56; C -2.41 10.61 1.85; C -2.34 9.35 2.62; C -2.29 9.30 4.12; O -2.36 8.27 2.00"}}], "denser_layers": "With 7 copies PET-MAD's relaxations left no such layer: a copy rose out of contact with the slab (16 starts); two copies came within bonding distance (16 starts). DFT didn't try that count. So the last row is where the search ended, and a real layer may saturate before or after it.", "whether_the_methods_agree_on_further_copies": {"margin_eV": 0.05, "on_each_member's_sign": {"agree": 6, "disagree": 0}, "on_each_pair's_order": {"agree": 15, "disagree": 0}}, "doubts": ["Some of these results are doubtful; see the notes after them."], "notes_on_the_results": {"doubts": ["The layer of 3 changes the cell's moment by -2.9 μB in rev-vdW-DF2, but by -0.8 in r²SCAN+rVV10, so their magnetic states may differ.", "The layer of 4 changes the cell's moment by -2.0 μB in rev-vdW-DF2, but by +0.4 in r²SCAN+rVV10, so their magnetic states may differ.", "The layer of 5 changes the cell's moment by -1.6 μB in rev-vdW-DF2, but by +0.6 in r²SCAN+rVV10, so their magnetic states may differ.", "The layer of 6 changes the cell's moment by -0.6 μB in rev-vdW-DF2, but by +1.5 in r²SCAN+rVV10, so their magnetic states may differ."]}, "run_times": ["a search for a fragment's layers with the learned potential PET-MAD (212 atoms): 6,243 s on 16 vCPUs (AMD EPYC).", "anneals by molecular dynamics, and relaxations with a learned potential, and not DFT, 6 runs (114 to 184 atoms): 55 to 162 s each on one shared H100.", "relaxations with a learned potential, and not DFT, 6 runs (114 to 184 atoms): 2 to 4 s each on one shared H100.", "rev-vdW-DF2 relaxation of a slab in our DFT code, 27 runs (100 to 184 atoms): 250 to 3,684 s each on 16 vCPUs (AMD EPYC, Intel Xeon).", "rev-vdW-DF2 single point on a slab in our DFT code, with a search for lower electronic states, 8 runs (100 to 184 atoms): 310 to 1,706 s each on 16 vCPUs (AMD EPYC, Intel Xeon).", "r²SCAN+rVV10 single point on a slab in our DFT code, with a search for lower electronic states, 7 runs (100 to 184 atoms): 761 to 1,285 s each on 16 vCPUs (AMD EPYC, Intel Xeon).", "optB88-vdW single point on a slab in our DFT code, with a search for lower electronic states, 7 runs (100 to 184 atoms): 299 to 1,784 s each on 16 vCPUs (AMD EPYC, Intel Xeon).", "RPBE single point on a slab in our DFT code, with a search for lower electronic states, 7 runs (100 to 184 atoms): 302 to 962 s each on 16 vCPUs (AMD EPYC, Intel Xeon)."]}